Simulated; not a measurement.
{"material": "amorphous SiO₂/largely crystalline HfO₂ with an oxide layer of Sm, at 3.6×10¹⁴ cations/cm²", "family": "thinner and thicker dipole layers between amorphous silica and largely crystalline hafnia", "design": {"dopant": "Sm", "codopant": null, "share": 50, "cations": 4}, "added_cations_1e14_per_cm2": {"Sm": 3.63}, "method": "Learned potentials made this structure. NEP89 quenched the two films, and PET-MAD relaxed them, and then, with every mass set to 25 u, melted the middle of the stack at 5000 K, held it at 3200 K for 4.5 ps, cooled it to 1400 K in 9 ps and then to 100 K, and relaxed it. r²SCAN in our DFT code at 500 eV (PAW, Γ point, dipole correction) then relaxed it for up to 12 steps, towards 0.12 eV/Å. Atoms tagged 0 stayed where the potentials put them, and those tagged 2 moved as one body. The undoped stacks' and crystalline oxides' values were calculated beforehand in our DFT code, with the same PAW files. A threshold shift is the vacuum step of a blank, which is the same stack with a layer of HfO₂, less this stack's. The learned potential is poor for open 4f shells, so it melted Y in place of Sm, and only the DFT relaxation tells the two apart. There Sm is trivalent, with its 4f electrons held in the core, so their levels are left out of the gap. The blank's layer has as many cations as this one. What HSE06 adds to the blank is taken from a blank with eight. No cell was tested for whether bonds still join the silica to the hafnia.", "check_against_measurements": "At this dose the method failed its check. With La, Al and Y, mean shifts from the blank were 0.165 V off, where predicting no shift gives 0.166, though the three came out in the measured order. From the stack with no layer, which wasn't the check's zero, they were 0.05 V off. The measured values were interpolated or scaled from other doses, and the other elements and quantities are unchecked at this one. No measured shift was compared for Sm.", "limits": "There is no silicon channel, gate metal or fixed charge, and the layer was put at the interface by hand. The potentials have no explicit long-range electrostatics. PET-MAD's energies favour large dipoles more than r²SCAN's do, so it probably exaggerates differences between layers. The slab's free faces can set its gap. The melt's height is fixed by an assumed volume for each oxide, which the added thickness mostly repeats.", "note": "This is one small glass. Its step scatters from glass to glass by 0.6 to 1.2 V, depending on the layer, so only the mean of many is a prediction. A state's shares are as our DFT code divides it among the atoms, and another division would give other shares.", "caution": "Some of these results are doubtful; see the notes after them.", "zero_of_the_shifts": "The blank only adds HfO₂ to HfO₂, which should shift nothing, yet its vacuum step lies 0.21 ± 0.05 V from that of the stack with no layer, for an unknown cause. So the zero of these shifts is unsure by about that much, and those from the blank were mostly more negative than the measured ones.", "threshold_shift_of_all_cells_V": {"mean": -0.344, "standard_error": 0.074, "cells": 128, "mean_from_the_stack_with_no_layer": -0.13}, "r2SCAN": {"vacuum_step_hafnia_less_silica_eV": -1.776, "slab_gap_eV": 3.659, "highest_filled_state_shares": {"O": 0.92, "Si": 0.03, "Hf": 0.0, "Sm": 0.05}, "lowest_empty_state_shares": {"O": 0.43, "Si": 0.02, "Hf": 0.54, "Sm": 0.01}, "threshold_shift_V": 0.588, "largest_force_left_eV_per_angstrom": 0.077, "dopants": {"Sm": {"effective_coordination_number": 4.5, "oxygen_bond_angstrom": 2.291, "share_of_its_oxygens_on_Si": 0.62, "share_of_its_oxygens_on_Hf": 0.56}}, "Si_O_Si_bridges": 42, "oxygens_on_one_Si": 12, "O_O_bonds": 0}, "structure_from_the_learned_potentials": {"cell_angstrom": [10.5, 10.5, 28.0], "elements": "O O Si O O O O O O O Si O O O Si Si O O Si Si O O Si Si O O Si O Si Si O Si Si Si Si Si O Si Si O Si O Si O O O O O Si O O O O O O Si O O O O O O O Si O O Si O O O O O O Hf Hf Hf O O O Hf O O O O O Hf O O O Hf Hf Hf O O O Hf O O O O O Hf O O O O O O O Hf O O O O Hf O Hf O O Hf Hf O O O Hf O O O O O Hf O Hf Hf Hf Hf O Hf O O O Hf O Hf Sm O Sm O Sm O Sm O O O", "tags": "1010001011010010111101101000001110001111111110101111000010000010000101112211222121112211111212222121121221212212111112122111222222211112111222211111111111", "positions_angstrom": [[8.351, 8.816, 10.023], [10.096, 2.97, 6.076], [1.599, 9.566, 11.223], [10.276, 7.886, 8.2], [8.275, 9.634, 7.556], [0.673, 5.413, 7.318], [8.284, 5.023, 10.369], [6.567, 9.819, 5.411], [1.184, 6.204, 9.689], [1.089, 0.318, 12.097], [7.968, 6.648, 6.425], [0.592, 7.397, 16.945], [10.433, 0.871, 7.621], [6.603, 4.826, 8.417], [4.331, 8.401, 11.023], [10.237, 1.318, 6.066], [3.993, 4.525, 13.116], [9.737, 1.908, 13.074], [8.306, 2.262, 12.342], [1.021, 6.943, 12.814], [8.426, 7.992, 5.57], [3.806, 1.798, 11.086], [4.899, 5.536, 12.276], [3.906, 7.888, 7.975], [0.937, 8.184, 11.708], [9.047, 0.356, 5.442], [1.273, 0.52, 8.452], [5.052, 3.951, 6.596], [8.095, 9.594, 5.943], [8.754, 8.41, 8.508], [5.638, 4.786, 10.991], [1.506, 4.969, 10.689], [3.198, 2.537, 9.819], [2.573, 0.771, 5.912], [4.541, 2.48, 7.047], [5.128, 10.182, 6.076], [3.235, 9.468, 11.596], [0.008, 0.524, 13.267], [7.16, 8.224, 10.961], [5.797, 9.183, 11.197], [6.749, 5.358, 9.953], [4.27, 6.966, 11.726], [0.966, 0.182, 16.166], [2.743, 4.079, 10.144], [1.776, 5.697, 12.086], [2.347, 10.496, 7.348], [7.789, 3.633, 12.971], [4.578, 6.407, 7.826], [9.303, 3.764, 10.074], [0.185, 4.045, 10.841], [6.558, 6.959, 10.177], [8.618, 2.449, 10.717], [7.896, 7.128, 7.994], [5.435, 1.147, 6.758], [3.135, 2.264, 6.25], [9.962, 4.317, 7.039], [7.322, 0.962, 12.518], [4.354, 2.448, 8.653], [2.32, 7.533, 7.737], [6.473, 6.124, 6.068], [8.878, 5.3, 6.315], [1.109, 0.936, 5.231], [4.057, 8.414, 9.458], [0.96, 6.769, 8.212], [9.624, 3.639, 8.485], [4.681, 8.892, 6.962], [5.628, 5.337, 7.219], [1.846, 1.856, 9.168], [3.78, 10.468, 5.152], [7.664, 7.898, 12.441], [9.18, 5.752, 17.372], [1.23, 9.894, 9.657], [5.788, 5.735, 20.837], [7.043, 2.233, 22.418], [5.833, 2.406, 18.699], [3.345, 0.535, 17.677], [8.511, 5.737, 21.024], [5.788, 2.233, 20.836], [5.751, 0.484, 22.793], [9.061, 7.7, 16.874], [5.749, 7.49, 22.793], [1.546, 1.532, 16.936], [5.71, 9.948, 14.13], [5.978, 5.917, 13.458], [0.496, 3.985, 22.785], [9.627, 7.485, 21.311], [7.703, 8.844, 17.872], [4.787, 7.543, 19.07], [5.171, 2.119, 14.35], [5.821, 0.815, 15.655], [7.683, 9.313, 13.931], [7.045, 9.232, 22.418], [6.958, 0.593, 18.889], [3.263, 2.236, 21.033], [5.791, 9.23, 20.835], [9.625, 3.985, 21.31], [0.497, 0.484, 22.786], [1.986, 4.819, 18.129], [8.513, 9.234, 21.024], [4.441, 3.953, 19.18], [4.073, 5.866, 16.572], [4.375, 7.488, 21.323], [4.918, 9.845, 16.966], [8.192, 7.483, 22.841], [2.937, 3.985, 22.845], [10.07, 3.93, 19.124], [5.749, 3.987, 22.793], [1.836, 0.283, 19.035], [8.19, 3.985, 22.837], [1.788, 9.234, 22.418], [9.548, 2.241, 17.209], [0.495, 7.485, 22.786], [7.331, 4.636, 15.607], [7.737, 0.008, 15.662], [0.399, 5.8, 18.656], [1.977, 7.442, 14.032], [0.973, 8.916, 18.776], [0.539, 5.729, 20.829], [4.504, 2.022, 17.067], [1.789, 5.733, 22.417], [7.044, 5.735, 22.418], [7.023, 2.091, 16.872], [2.162, 7.344, 18.888], [7.106, 3.899, 18.703], [9.626, 0.486, 21.312], [3.26, 9.238, 21.032], [2.936, 0.486, 22.848], [3.261, 5.737, 21.031], [0.536, 2.233, 20.831], [8.192, 0.484, 22.84], [4.377, 0.486, 21.324], [9.749, 0.571, 19.177], [8.26, 3.903, 17.171], [8.396, 0.539, 17.515], [5.893, 9.24, 18.726], [4.377, 3.988, 21.321], [10.214, 9.885, 16.911], [3.751, 5.733, 18.519], [2.209, 9.634, 16.546], [0.538, 9.23, 20.83], [8.509, 2.234, 21.024], [1.79, 2.235, 22.417], [2.935, 7.485, 22.846], [0.468, 2.077, 18.702], [2.559, 7.44, 15.943], [10.109, 6.432, 13.347], [5.131, 0.89, 12.435], [8.162, 7.725, 15.15], [5.175, 4.336, 14.882], [0.875, 0.575, 14.653], [8.145, 5.68, 13.639], [4.536, 0.426, 19.26], [9.505, 9.801, 13.443], [9.89, 7.654, 19.161]]}, "structure_after_r2SCAN": {"cell_angstrom": [10.5, 10.5, 28.0], "elements": "O O Si O O O O O O O Si O O O Si Si O O Si Si O O Si Si O O Si O Si Si O Si Si Si Si Si O Si Si O Si O Si O O O O O Si O O O O O O Si O O O O O O O Si O O Si O O O O O O Hf Hf Hf O O O Hf O O O O O Hf O O O Hf Hf Hf O O O Hf O O O O O Hf O O O O O O O Hf O O O O Hf O Hf O O Hf Hf O O O Hf O O O O O Hf O Hf Hf Hf Hf O Hf O O O Hf O Hf Sm O Sm O Sm O Sm O O O", "tags": "1010001011010010111101101000001110001111111110101111000010000010000101112211222121112211111212222121121221212212111112122111222222211112111222211111111111", "positions_angstrom": [[8.386, 8.84, 10.02], [10.096, 2.97, 6.076], [1.682, 9.603, 11.202], [10.276, 7.886, 8.2], [8.275, 9.634, 7.556], [0.673, 5.413, 7.318], [8.288, 4.96, 10.387], [6.567, 9.819, 5.411], [1.158, 6.223, 9.695], [1.193, 0.368, 12.064], [7.968, 6.648, 6.425], [0.758, 7.614, 16.945], [10.433, 0.871, 7.621], [6.603, 4.826, 8.417], [4.39, 8.415, 11.015], [10.237, 1.318, 6.066], [4.049, 4.596, 13.18], [9.89, 1.952, 13.124], [8.45, 2.235, 12.384], [1.198, 7.008, 12.81], [8.426, 7.992, 5.57], [3.768, 1.853, 11.083], [4.952, 5.571, 12.296], [3.906, 7.888, 7.975], [1.04, 8.218, 11.689], [9.047, 0.356, 5.442], [1.273, 0.52, 8.452], [5.052, 3.951, 6.596], [8.095, 9.594, 5.943], [8.754, 8.41, 8.508], [5.643, 4.789, 10.998], [1.531, 4.996, 10.678], [3.179, 2.562, 9.792], [2.573, 0.771, 5.912], [4.541, 2.48, 7.047], [5.128, 10.182, 6.076], [3.319, 9.514, 11.575], [0.199, 0.584, 13.302], [7.229, 8.24, 10.986], [5.859, 9.184, 11.197], [6.768, 5.34, 9.962], [4.32, 6.995, 11.733], [1.157, 0.39, 16.175], [2.746, 4.114, 10.084], [1.864, 5.721, 12.061], [2.347, 10.496, 7.348], [7.863, 3.585, 12.989], [4.578, 6.407, 7.826], [9.344, 3.738, 10.081], [0.209, 4.076, 10.861], [6.649, 6.944, 10.241], [8.727, 2.398, 10.751], [7.896, 7.128, 7.994], [5.435, 1.147, 6.758], [3.135, 2.264, 6.25], [9.962, 4.317, 7.039], [7.524, 0.885, 12.588], [4.354, 2.448, 8.653], [2.32, 7.533, 7.737], [6.473, 6.124, 6.068], [8.878, 5.3, 6.315], [1.109, 0.936, 5.231], [4.099, 8.412, 9.455], [0.96, 6.769, 8.212], [9.624, 3.639, 8.485], [4.681, 8.892, 6.962], [5.628, 5.337, 7.219], [1.83, 1.872, 9.153], [3.78, 10.468, 5.152], [7.793, 8.004, 12.459], [9.353, 5.967, 17.403], [1.266, 9.896, 9.649], [5.999, 5.985, 20.845], [7.254, 2.483, 22.426], [6.019, 2.626, 18.693], [3.529, 0.791, 17.691], [8.722, 5.987, 21.031], [6.0, 2.483, 20.844], [5.962, 0.734, 22.801], [9.228, 7.906, 16.879], [5.96, 7.74, 22.8], [1.715, 1.756, 16.921], [5.851, 9.998, 14.204], [6.069, 5.979, 13.421], [0.707, 4.235, 22.792], [9.838, 7.735, 21.319], [7.868, 9.069, 17.878], [4.98, 7.788, 19.099], [5.292, 2.158, 14.333], [5.999, 0.922, 15.65], [7.853, 9.449, 13.927], [7.256, 9.482, 22.426], [7.152, 0.817, 18.904], [3.474, 2.486, 21.04], [6.002, 9.48, 20.843], [9.837, 4.235, 21.318], [0.708, 0.734, 22.793], [2.185, 5.094, 18.116], [8.724, 9.484, 21.032], [4.64, 4.188, 19.192], [4.325, 6.053, 16.635], [4.586, 7.738, 21.33], [5.072, 10.057, 16.998], [8.404, 7.733, 22.849], [3.149, 4.235, 22.852], [10.272, 4.166, 19.131], [5.961, 4.237, 22.801], [2.025, 0.561, 19.061], [8.401, 4.235, 22.845], [1.999, 9.484, 22.426], [9.731, 2.462, 17.211], [0.707, 7.735, 22.793], [7.523, 4.796, 15.627], [7.925, 0.203, 15.639], [0.589, 6.05, 18.656], [2.241, 7.548, 13.932], [1.164, 9.171, 18.774], [0.75, 5.979, 20.836], [4.666, 2.278, 17.058], [2.0, 5.983, 22.425], [7.256, 5.985, 22.426], [7.184, 2.28, 16.875], [2.35, 7.607, 18.902], [7.309, 4.099, 18.721], [9.837, 0.736, 21.32], [3.472, 9.488, 21.04], [3.148, 0.736, 22.855], [3.473, 5.987, 21.039], [0.747, 2.483, 20.838], [8.403, 0.734, 22.848], [4.588, 0.736, 21.332], [9.934, 0.804, 19.181], [8.459, 4.115, 17.193], [8.572, 0.758, 17.505], [6.085, 9.48, 18.744], [4.588, 4.237, 21.329], [10.389, 10.122, 16.907], [3.955, 5.975, 18.56], [2.378, 9.846, 16.628], [0.749, 9.48, 20.838], [8.72, 2.484, 21.032], [2.001, 2.484, 22.424], [3.146, 7.735, 22.854], [0.648, 2.303, 18.704], [2.786, 7.634, 15.919], [10.324, 6.539, 13.453], [5.207, 0.928, 12.396], [8.298, 7.881, 15.185], [5.278, 4.399, 14.993], [1.151, 0.693, 14.632], [8.296, 5.736, 13.613], [4.726, 0.69, 19.266], [9.739, 9.843, 13.564], [10.09, 7.904, 19.172]]}, "notes_on_the_results": {"known_limit": "Where our DFT code holds a lanthanide's 4f shell in the core, it uses pslibrary's PAW files with an added f projector. That projector was set by agreement with VASP, so a repeat in VASP isn't wholly independent. "}, "run_times": ["melt and quench of 2 cells with the learned potential PET-MAD, 64 runs (154 atoms): 2,962 to 6,970 s each on 4 vCPUs (AMD EPYC).", "r²SCAN relaxation in our DFT code, 128 runs (154 atoms): 125 to 928 s each on 16 vCPUs (AMD EPYC, Intel Xeon).", "HSE06 single point in our DFT code, 4 runs (154 atoms): 391 to 704 s each on 16 vCPUs (AMD EPYC, Intel Xeon)."]}